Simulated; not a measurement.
{"material": "amorphous SiO₂/largely crystalline HfO₂ with an oxide layer of Tm", "family": "dipole layers between amorphous silica and largely crystalline hafnia", "design": {"dopant": "Tm", "codopant": null, "share": 50}, "added_cations_1e14_per_cm2": {"Tm": 7.26}, "method": "Learned potentials made this structure. NEP89 quenched the two films, and PET-MAD relaxed them, and then, with every mass set to 25 u, melted the middle of the stack at 5000 K, held it at 3200 K for 4.5 ps, cooled it to 1400 K in 9 ps and then to 100 K, and relaxed it. r²SCAN in our DFT code at 500 eV (PAW, Γ point, dipole correction) then relaxed it for up to 12 steps, towards 0.12 eV/Å. Atoms tagged 0 stayed where the potentials put them, and those tagged 2 moved as one body. The undoped stacks' and crystalline oxides' values were calculated beforehand in our DFT code, with the same PAW files. A threshold shift is the vacuum step of a blank, which is the same stack with a layer of HfO₂, less this stack's. The learned potential is poor for open 4f shells, so it melted Lu in place of Tm, and only the DFT relaxation tells the two apart. There Tm is trivalent, with its 4f electrons held in the core, so their levels are left out of the gap.", "check_against_measurements": "This method missed its check: for six elements, differences between mean shifts were 0.32 V off, where 0.25 was allowed and predicting no change gives 0.44. That supports a large change's direction, and not its size. The other quantities are unchecked. No measured shift was compared for Tm.", "limits": "There is no silicon channel, gate metal or fixed charge, and the layer was put at the interface by hand. The potentials have no explicit long-range electrostatics. PET-MAD's energies favour large dipoles more than r²SCAN's do, so it probably exaggerates differences between layers. The slab's free faces can set its gap. The melt's height is fixed by an assumed volume for each oxide, which the added thickness mostly repeats.", "note": "This is one small glass. Its step scatters from glass to glass by 0.6 to 1.2 V, depending on the layer, so only the mean of many is a prediction. A state's shares are as our DFT code divides it among the atoms, and another division would give other shares.", "caution": "Some of these results are doubtful; see the notes after them.", "zero_of_the_shifts": "The blank only adds HfO₂ to HfO₂, which should shift nothing, yet its vacuum step lies 0.26 ± 0.05 V from that of the stack with no layer, for an unknown cause. So the zero of these shifts is unsure by about that much, and those from the blank were mostly more negative than the measured ones.", "threshold_shift_of_all_cells_V": {"mean": -0.266, "standard_error": 0.083, "cells": 126, "mean_from_the_stack_with_no_layer": -0.01}, "r2SCAN": {"vacuum_step_hafnia_less_silica_eV": -1.913, "slab_gap_eV": 4.137, "highest_filled_state_shares": {"Si": 0.01, "O": 0.95, "Hf": 0.0, "Tm": 0.03}, "lowest_empty_state_shares": {"Si": 0.0, "O": 0.39, "Hf": 0.6, "Tm": 0.0}, "threshold_shift_V": -0.392, "largest_force_left_eV_per_angstrom": 0.35, "dopants": {"Tm": {"effective_coordination_number": 5.13, "oxygen_bond_angstrom": 2.202, "share_of_its_oxygens_on_Si": 0.59, "share_of_its_oxygens_on_Hf": 0.41}}, "Si_O_Si_bridges": 38, "oxygens_on_one_Si": 20, "O_O_bonds": 0}, "structure_from_the_learned_potentials": {"cell_angstrom": [10.5, 10.5, 29.0], "elements": "Si O Si Si Si O O Si O O Si O O O O O Si O Si O O O O Si O Si Si O O O O Si O O O Si Si Si O O O Si Si Si Si O Si O O O O O O Si O O Si O O O O O O O O O Si O O Si O O Hf Hf O O O O Hf O Hf O O O O O O O Hf O O O O Hf Hf O O O Hf Hf O O Hf Hf O O O Hf O O O O O O O Hf Hf O Hf O O O O O O O O Hf O Hf O Hf Hf O O Hf O Hf O Hf O Hf Hf O Tm O O Tm Tm O O O Tm O O O O O O Tm Tm Tm Tm O", "tags": "00010100000110000111010101100011010000111011011010101100001101001110101121222121112211121121222212212221221122112221221111221112121121122122111111111111111111111111", "positions_angstrom": [[4.517, 4.554, 6.191], [3.075, 4.313, 6.884], [4.161, 9.939, 6.208], [6.013, 7.057, 13.639], [8.043, 7.101, 6.274], [4.225, 0.643, 10.254], [4.951, 3.144, 5.534], [3.866, 0.668, 8.689], [1.1, 3.578, 8.551], [8.564, 9.489, 8.64], [5.426, 1.963, 6.551], [7.388, 0.573, 10.461], [10.311, 10.041, 12.962], [9.339, 2.092, 8.279], [1.422, 2.11, 6.444], [8.844, 5.83, 5.677], [1.598, 0.598, 7.024], [3.812, 7.035, 11.246], [3.431, 0.878, 11.668], [8.592, 8.893, 11.364], [9.036, 8.365, 6.336], [5.776, 6.04, 9.637], [6.899, 2.22, 7.117], [9.474, 3.242, 12.046], [2.257, 0.732, 8.503], [5.138, 6.153, 11.093], [8.606, 10.064, 10.175], [7.51, 6.721, 7.771], [4.508, 1.939, 7.905], [8.569, 0.456, 6.382], [8.765, 8.309, 14.173], [8.845, 9.33, 12.936], [5.689, 4.797, 7.298], [0.334, 1.064, 16.897], [2.621, 10.382, 5.989], [6.006, 6.187, 8.07], [9.541, 4.578, 6.393], [8.461, 1.982, 6.898], [4.791, 4.64, 11.646], [8.172, 5.319, 16.674], [10.066, 0.309, 10.444], [9.264, 9.726, 7.172], [3.944, 3.715, 12.685], [1.906, 1.402, 16.538], [1.624, 3.633, 6.998], [7.312, 8.343, 16.528], [9.445, 1.818, 16.49], [5.227, 0.574, 5.736], [6.295, 6.785, 12.077], [0.638, 4.596, 6.133], [1.948, 0.261, 11.682], [5.017, 7.252, 7.349], [8.948, 10.212, 18.401], [5.217, 2.64, 15.329], [9.304, 4.631, 8.026], [4.519, 5.859, 5.2], [5.155, 7.275, 5.723], [0.322, 10.137, 7.217], [7.95, 2.894, 12.548], [3.334, 2.49, 11.826], [6.736, 7.377, 5.339], [4.646, 6.302, 14.171], [4.384, 8.617, 5.302], [4.37, 9.854, 7.848], [7.145, 6.291, 14.565], [9.652, 3.608, 10.471], [0.367, 0.55, 11.833], [8.979, 3.137, 5.876], [1.932, 2.106, 15.108], [10.008, 3.449, 8.911], [5.077, 3.059, 13.687], [0.098, 2.075, 12.344], [3.759, 2.88, 22.28], [2.101, 6.444, 19.54], [9.002, 1.469, 21.795], [3.761, 1.508, 23.754], [2.011, 3.998, 21.978], [3.987, 8.222, 16.385], [0.26, 2.883, 22.275], [2.318, 2.385, 17.838], [3.892, 9.109, 18.304], [3.809, 5.295, 19.802], [5.507, 1.469, 21.794], [3.756, 6.767, 23.725], [3.745, 2.701, 20.086], [0.801, 0.007, 19.457], [7.27, 7.789, 20.18], [2.014, 9.254, 21.966], [5.56, 6.342, 19.718], [4.083, 3.458, 16.112], [7.259, 4.328, 23.798], [7.344, 2.653, 20.054], [3.756, 4.325, 23.8], [0.262, 8.138, 22.246], [5.507, 5.476, 23.364], [9.008, 3.995, 21.983], [2.538, 5.55, 17.605], [3.765, 9.564, 23.784], [9.012, 0.213, 23.372], [9.188, 6.322, 19.756], [5.507, 3.996, 21.988], [0.261, 4.328, 23.793], [7.262, 8.134, 22.25], [3.785, 3.937, 18.102], [0.258, 6.768, 23.718], [5.505, 6.723, 21.772], [5.301, 0.999, 15.282], [7.196, 3.909, 17.93], [5.516, 9.252, 21.969], [2.011, 6.727, 21.768], [3.642, 0.208, 19.544], [8.447, 0.796, 15.85], [7.256, 1.51, 23.756], [0.263, 9.565, 23.784], [0.261, 1.509, 23.745], [7.26, 9.078, 18.613], [3.763, 8.135, 22.248], [7.256, 6.768, 23.727], [5.474, 1.259, 19.617], [0.175, 2.476, 20.167], [0.183, 7.883, 20.119], [5.548, 2.679, 18.193], [9.003, 6.724, 21.769], [7.266, 9.565, 23.789], [7.166, 0.124, 20.018], [0.096, 8.415, 16.413], [3.793, 7.881, 20.067], [2.011, 5.476, 23.357], [9.012, 7.534, 18.165], [7.256, 2.882, 22.281], [0.375, 5.385, 19.51], [9.054, 7.175, 15.929], [9.009, 5.476, 23.359], [5.484, 5.216, 17.792], [7.416, 5.271, 19.478], [5.514, 0.214, 23.373], [2.015, 1.471, 21.793], [8.907, 1.363, 19.702], [9.011, 9.253, 21.967], [2.014, 0.214, 23.37], [6.677, 3.26, 15.788], [1.969, 1.534, 19.733], [0.093, 9.013, 18.385], [5.654, 10.262, 18.035], [0.926, 3.938, 14.555], [0.241, 5.943, 15.352], [2.001, 8.093, 18.222], [6.512, 1.276, 12.156], [6.983, 10.067, 15.267], [2.36, 8.218, 14.252], [5.715, 8.562, 14.198], [2.673, 4.532, 13.311], [2.888, 6.675, 13.029], [8.773, 2.472, 17.877], [5.553, 7.751, 18.318], [9.694, 3.091, 15.51], [9.885, 4.42, 13.086], [4.421, 0.276, 12.773], [2.772, 0.021, 16.649], [5.65, 6.835, 16.341], [8.108, 4.272, 14.582], [3.748, 9.76, 14.763], [1.866, 7.236, 16.176], [7.654, 10.442, 13.237]]}, "structure_after_r2SCAN": {"cell_angstrom": [10.5, 10.5, 29.0], "elements": "Si O Si Si Si O O Si O O Si O O O O O Si O Si O O O O Si O Si Si O O O O Si O O O Si Si Si O O O Si Si Si Si O Si O O O O O O Si O O Si O O O O O O O O O Si O O Si O O Hf Hf O O O O Hf O Hf O O O O O O O Hf O O O O Hf Hf O O O Hf Hf O O Hf Hf O O O Hf O O O O O O O Hf Hf O Hf O O O O O O O O Hf O Hf O Hf Hf O O Hf O Hf O Hf O Hf Hf O Tm O O Tm Tm O O O Tm O O O O O O Tm Tm Tm Tm O", "tags": "00010100000110000111010101100011010000111011011010101100001101001110101121222121112211121121222212212221221122112221221111221112121121122122111111111111111111111111", "positions_angstrom": [[4.517, 4.554, 6.191], [3.075, 4.313, 6.884], [4.161, 9.939, 6.208], [5.823, 7.024, 13.562], [8.043, 7.101, 6.274], [4.319, 0.571, 10.21], [4.951, 3.144, 5.534], [3.866, 0.668, 8.689], [1.1, 3.578, 8.551], [8.564, 9.489, 8.64], [5.426, 1.963, 6.551], [7.55, 0.447, 10.654], [10.542, 9.887, 12.908], [9.339, 2.092, 8.279], [1.422, 2.11, 6.444], [8.844, 5.83, 5.677], [1.598, 0.598, 7.024], [3.502, 6.804, 11.168], [3.612, 0.818, 11.644], [8.794, 8.73, 11.345], [9.036, 8.365, 6.336], [5.688, 6.118, 9.613], [6.899, 2.22, 7.117], [9.661, 3.129, 12.027], [2.257, 0.732, 8.503], [4.966, 6.179, 11.031], [8.73, 9.957, 10.21], [7.51, 6.721, 7.771], [4.508, 1.939, 7.905], [8.569, 0.456, 6.382], [9.324, 7.874, 13.98], [9.116, 9.092, 12.923], [5.689, 4.797, 7.298], [0.801, 1.179, 16.901], [2.621, 10.382, 5.989], [6.006, 6.187, 8.07], [9.541, 4.578, 6.393], [8.461, 1.982, 6.898], [4.959, 4.628, 11.559], [8.59, 5.428, 16.31], [10.208, 0.189, 10.417], [9.264, 9.726, 7.172], [4.14, 3.71, 12.594], [2.389, 1.386, 16.527], [1.624, 3.633, 6.998], [8.006, 8.273, 16.442], [9.861, 1.788, 16.448], [5.227, 0.574, 5.736], [5.988, 7.045, 11.976], [0.638, 4.596, 6.133], [2.127, 0.206, 11.642], [5.017, 7.252, 7.349], [9.734, 10.081, 18.58], [5.589, 2.676, 15.179], [9.304, 4.631, 8.026], [4.519, 5.859, 5.2], [5.155, 7.275, 5.723], [0.322, 10.137, 7.217], [8.174, 2.772, 12.606], [3.548, 2.42, 11.823], [6.736, 7.377, 5.339], [4.392, 6.42, 14.066], [4.384, 8.617, 5.302], [4.37, 9.854, 7.848], [6.944, 6.05, 14.253], [9.701, 3.554, 10.475], [0.54, 0.433, 11.786], [8.979, 3.137, 5.876], [2.384, 2.101, 15.096], [10.008, 3.449, 8.911], [5.331, 3.128, 13.595], [0.279, 1.966, 12.309], [4.405, 2.684, 22.266], [2.709, 6.252, 19.535], [9.648, 1.273, 21.781], [4.407, 1.312, 23.741], [2.657, 3.802, 21.964], [4.543, 8.183, 16.418], [0.906, 2.687, 22.262], [2.905, 2.293, 17.848], [4.488, 8.986, 18.335], [4.46, 5.156, 19.79], [6.153, 1.273, 21.78], [4.402, 6.572, 23.712], [4.41, 2.562, 20.062], [1.936, -0.283, 19.129], [7.942, 7.636, 20.146], [2.66, 9.059, 21.952], [6.176, 6.239, 19.667], [4.538, 3.416, 16.107], [7.905, 4.132, 23.785], [7.913, 2.482, 20.171], [4.402, 4.13, 23.787], [0.908, 7.942, 22.233], [6.153, 5.28, 23.35], [9.654, 3.799, 21.97], [3.075, 5.353, 17.646], [4.411, 9.368, 23.771], [9.658, 0.017, 23.358], [9.785, 6.201, 19.726], [6.153, 3.8, 21.974], [0.907, 4.132, 23.779], [7.908, 7.938, 22.237], [4.374, 3.822, 18.089], [0.904, 6.572, 23.704], [6.151, 6.527, 21.758], [5.727, 1.053, 15.041], [7.714, 3.954, 17.619], [6.162, 9.056, 21.955], [2.657, 6.532, 21.754], [4.464, 0.093, 19.552], [8.933, 0.611, 15.963], [7.902, 1.314, 23.742], [0.909, 9.37, 23.771], [0.907, 1.313, 23.732], [7.965, 8.961, 18.574], [4.409, 7.939, 22.234], [7.902, 6.572, 23.713], [6.175, 1.21, 19.563], [0.828, 2.175, 20.124], [0.834, 7.735, 20.107], [6.209, 2.667, 18.15], [9.649, 6.528, 21.755], [7.912, 9.369, 23.776], [7.772, -0.018, 19.93], [0.812, 8.272, 16.414], [4.444, 7.718, 20.055], [2.657, 5.28, 23.343], [9.649, 7.398, 18.116], [7.902, 2.686, 22.268], [0.956, 5.226, 19.535], [9.784, 7.154, 15.83], [9.655, 5.28, 23.345], [6.024, 5.21, 17.684], [8.055, 5.142, 19.275], [6.16, 0.018, 23.359], [2.661, 1.276, 21.779], [9.482, 1.323, 19.68], [9.657, 9.057, 21.953], [2.66, 0.018, 23.356], [7.074, 3.244, 15.633], [2.696, 1.368, 19.71], [0.812, 8.835, 18.365], [6.377, 10.168, 17.808], [1.214, 3.785, 14.45], [0.948, 5.9, 15.118], [2.68, 7.834, 18.198], [6.737, 1.07, 12.412], [7.252, 10.09, 15.53], [2.623, 8.313, 14.267], [5.993, 8.469, 14.336], [2.839, 4.469, 13.192], [2.527, 6.673, 12.983], [9.204, 2.442, 17.853], [6.212, 7.716, 18.322], [9.927, 3.039, 15.416], [10.131, 4.358, 12.987], [4.612, 0.183, 12.727], [3.255, 0.01, 16.585], [6.328, 6.887, 16.267], [8.312, 4.361, 14.31], [4.078, 9.704, 14.706], [2.635, 7.049, 16.133], [7.96, 10.156, 13.418]]}, "notes_on_the_results": {"known_limit": "Where our DFT code holds a lanthanide's 4f shell in the core, it uses pslibrary's PAW files with an added f projector. That projector was set by agreement with VASP, so a repeat in VASP isn't wholly independent. "}, "run_times": ["melt and quench of 2 cells with the learned potential PET-MAD, 64 runs (164 atoms): 2,026 to 4,630 s each on 4 vCPUs (AMD EPYC, Intel Xeon).", "r²SCAN relaxation in our DFT code, 127 runs (164 atoms): 117 to 1,345 s each on 16 vCPUs (AMD EPYC, Intel Xeon).", "HSE06 single point in our DFT code, 4 runs (164 atoms): 503 to 930 s each on 16 vCPUs (AMD EPYC, Intel Xeon)."]}